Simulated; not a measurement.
{"formula": "ScHf2Fe4Ge4", "space_group": "Immm", "property": "Bader charges", "method": {"name": "r²SCAN, with Bader's analysis of the density", "program": "our DFT code", "known_error": "In our tests on over 100 crystals, our DFT code's and VASP's mean charges of an element differed by 0.01 e in the median, and by about 0.3 e at most, in perchlorates, where our DFT code's match a calculation with all the electrons."}, "notes": ["Sites are numbered by element in the order of the structure's list, and are given only where an element's atoms differ by 0.05 e or more.", "A Bader charge is not an oxidation state: in a salt it's usually smaller, and in an alloy it also counts how the atoms share the space.", "Our own script averages the atoms' charges, and gives any maximum of the density on a bond between two like atoms of a non-metal or metalloid to those atoms.", "Electrons between the atoms, as in an electride, count as an atom's unless the density has a maximum there.", "The values leave out spin–orbit coupling.", "The remaining notes are on the crystal's structure and ground state.", "r²SCAN puts the magnetic metals Cr, Fe and Co too low in energy beside many of their compounds, so one that has been made can seem unstable, most of all where that element is among its competing phases.", "r²SCAN can give a metal moments that are too large, or that the real one lacks, and can choose the wrong order."], "caution": "The crystal's structure or ground state is in some doubt; see the notes after the results.", "structure": {"cell": {"a": 3.961, "b": 6.626, "c": 12.981}, "sites": [["Sc", "2a", 0, 0, 0], ["Hf", "4j", 0.5, 0, 0.3728], ["Fe", "8l", 0, 0.3156, 0.3252], ["Ge", "4h", 0, 0.1956, 0.5], ["Ge", "4i", 0, 0, 0.221]], "relaxed_in": "r²SCAN", "starting_structure": "a calculated one from the Open Quantum Materials Database"}, "values": {"mean_charges_e": {"Sc": 1.59, "Hf": 1.54, "Fe": -0.12, "Ge": -1.05}, "charges_of_unlike_sites_e": {"Ge1": -1.22, "Ge2": -0.87}, "mean_basin_volumes_Å3": {"Sc": 11.4, "Hf": 14.2, "Fe": 13.3, "Ge": 19.3}}, "ground_state": {"method": "r²SCAN", "program": "our DFT code", "energy_above_hull_meV_per_atom": 33, "magnetic_order": "antiferromagnetic"}, "notes_on_the_results": {"notes": ["The remaining notes are on the crystal's structure and ground state.", "In its magnetic order, a distortion shifts atoms by up to 0.02 Å, which is averaged out in the structure that is given."]}, "run_times": {"this_property": ["Our DFT code, r²SCAN single point with Bader charges (22 atoms, 256 k-points, spin-polarised): 2.2 min on 16 vCPUs (AMD EPYC)."]}}